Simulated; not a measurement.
{"formula": "Li3ErAs2", "space_group": "P-3m1", "property": "relaxed structure and formation energy", "method": {"name": "r²SCAN", "program": "our DFT code", "known_error": "On compounds of trivalent lanthanides with 4f in the core in our tests, it missed measured volumes by 1.5% and five formation enthalpies by 0.1 eV per atom on average. Its competing phases and elements may have used any of our builds. Put on one zero, their energies agreed within 0.13 meV per atom in nine of ten, but about one magnetic run in fifty ended in another state."}, "notes": ["A learned potential took the relaxation's first steps, and DFT finished it. No distortion of lower symmetry was looked for, except any that an order of spins or orbitals brings, so the crystal may be unstable against one.", "The hull is built from a list of measured and predicted phases of these elements, in the same method. Most of those were relaxed by a learned potential and then loosely by DFT, which in a few left the potential's cell as it was.", "A label such as Li1 counts that element's sites, in the structure's order.", "Our list of phases has no other structure of this formula, so none was compared.", "Er is calculated as trivalent, with its 4f electrons held in the core, so their moment and levels are left out. Its PAW file is pslibrary's, regenerated with an added f projector that was set by agreement with VASP.", "Holding 4f in the core leaves false steps in formation energy from one lanthanide to the next. The energy above the hull mostly cancels these steps. A frozen 4f shell overstates the lanthanides' contraction. In our r²SCAN tests against measured cells, insulators' volumes were typically 2% too large with Pr or Nd and 1 to 2% too small with Dy to Tm, against 0.5% too large with Y, La or Lu."], "caution": "Some of these results are doubtful; see the notes after them.", "structure": {"cell": {"a": 4.197, "c": 6.725}, "sites": [["Li", "1a", 0, 0, 0], ["Li", "2d", "1/3", "2/3", 0.1481], ["Er", "1b", 0, 0, 0.5], ["As", "2d", "1/3", "2/3", 0.7484]], "relaxed_in": "r²SCAN", "before_relaxation": {"source": "a calculated one, made by putting other elements into a structure from the Materials Project or the Crystallography Open Database and relaxing it with the learned potential PET-OMat", "space_group": "P-3m1", "cell": {"a": 4.225, "c": 6.718}, "sites": [["Li", "1a", 0, 0, 0], ["Li", "2d", "1/3", "2/3", 0.1501], ["Er", "1b", 0, 0, 0.5], ["As", "2d", "1/3", "2/3", 0.7487]]}}, "values": {"formation_energy_eV_per_atom": -1.149, "energy_above_hull_meV_per_atom": 0, "band_gap_eV": 0.47, "gap_is_direct": false, "least_direct_gap_eV": 1.55, "density_g_per_cm3": 5.47, "volume_Å3_per_atom": 17.1, "magnetic_order_without_4f_moments": "none", "dimensions_of_bonding": 3, "is_polar": false, "nearest_neighbours_Å": {"Li–As": 2.52, "Li–Li": 2.62, "Er–As": 2.94}, "neighbours": {"Li1": "6 Li at 2.62 Å, 6 As at 2.96 Å and 2 Er at 3.36 Å", "Li2": "4 As (3 at 2.52 and 1 at 2.69 Å), 3 Li at 2.62 Å and 3 Er at 3.39 Å [LiAs₄ tetrahedron, angles 106 to 113°; 3 more Li at 3.14 Å]", "Er": "6 As at 2.94 Å and 8 Li (2 at 3.36 and 6 at 3.39 Å) [ErAs₆ octahedron]", "As": "7 Li (3 at 2.52, 1 at 2.69 and 3 at 2.96 Å) and 3 Er at 2.94 Å"}, "lowest_mixture_of_other_formulas": [{"formula": "Li3As", "space_group": "P6_3/mmc", "share_of_atoms": 0.667, "formation_energy_eV_per_atom": -0.823, "structure_is_from": "the Materials Project"}, {"formula": "ErAs", "space_group": "Fm-3m", "share_of_atoms": 0.333, "formation_energy_eV_per_atom": -1.799, "structure_is_from": "the Materials Project"}], "energy_above_that_mixture_meV_per_atom": -1}, "notes_on_the_results": {"notes": ["With a gap as narrow as this crystal's, r²SCAN can put the wrong valley lowest, as it does in Ge.", "Through its 6 As, Li1 shares faces with 6 Li and 2 Er, edges with 6 Li, and corners with 6 Li (Li–As–Li 129°) and 12 Er. Through its 4 As, Li2 shares faces with 3 Li, edges with 3 Li and 3 Er, and corners with 9 Li (Li–As–Li 113 to 129°) and 6 Er. Through its 6 As, Er shares faces with 2 Li, edges with 6 Li and 6 Er, and corners with 24 Li.", "The formation energy is relative to bcc Li, hcp Er (taken without spin, though weak 5d moments would lower that metal by about 20 meV per atom in r²SCAN with 4f frozen) and black As (not its usual form).", "The relaxed crystal is itself among the listed phases, one built by analogy with a form of Li₃NdAs₂.", "No moments survive from a start with parallel spins.", "The band gap is indirect, from Γ to L. The least direct gap lies at L.", "In r²SCAN, a gap as narrow as this crystal's is often half the real one, or less."]}, "run_times": {"relaxation_and_ground_state": ["The learned potential PET-OMat, first guess at the structure, which DFT may not use (6 atoms): 11 s on 4 vCPUs (AMD EPYC).", "Our DFT code, r²SCAN single point, 3 runs (6 atoms): from 8 s (144 k-points, spin-polarised) to 12 s (576 k-points) on 4 vCPUs (Intel Xeon), summing to 29 s.", "Our DFT code, r²SCAN relaxation (6 atoms, 240 k-points, 5 steps): 9 s on 4 vCPUs (Intel Xeon).", "Our DFT code, r²SCAN single point with band energies, 3 runs (6 atoms, 288 k-points): from 8 s (bands at 15 k-points) to 17 s (bands at 174 k-points) on 4 vCPUs (Intel Xeon), summing to 34 s.", "Together these used 5.5 vCPU-minutes."]}}